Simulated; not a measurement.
{"defect": "O in place of N", "place": "in the electrode's outer plane at interface 1", "stack": "amorphous HfO₂ between TiN(001) electrodes with 5.2 more O per nm²", "series": ["The electrode's outermost N site at interface 1, in a stack of amorphous HfO₂ between TiN(001) electrodes with 5.2 more O per nm², by what takes it", "O in place of N, in a stack of amorphous HfO₂ between TiN(001) electrodes with 5.2 more O per nm², by its depth"], "model": "The clean cell has 301 atoms and an area of 116 Å², with sides of 10.8 and 10.8 Å. It repeats the electrode and the oxide with no vacuum, so it's a shorted capacitor with two interfaces, whose outer planes of metal are 20.0 Å apart. The electrode is 5 atomic planes of rock-salt TiN(001). It has r²SCAN's lattice. The oxide has 6 O atoms beyond its formula for each interface. So thin a glass lies partly in layers along the electrodes. In r²SCAN this glass's bands lie about 0.3 eV higher in its middle than near its faces, which a charged defect feels, and which the given edges average out. The learned potential PET-MAD melted the oxide and cooled it over 19 ps to its bulk's density, with springs that kept the electrode whole and the layers from mixing. r²SCAN took the lowest of 3 such stacks, tried 14 local disturbances on it (none of the last round lowered it by over 0.06 eV), and relaxed its atoms and period. It is one model, and a real interface has many structures. A barrier comes from a straight line through the oxide's inner potentials, extended towards the metal, though in a glass they can bend. ", "method": "Plane-wave PAW DFT, with waves that fade out about a cutoff of 510 eV and end at 561, a shifted 2×2×1 k-mesh and 0.2 eV of Gaussian smearing, extrapolated to none. The meta-GGA r²SCAN relaxed all the atoms. The screened hybrid HSE06, the meta-GGA LAK and the GGA PBEsol are single points on its structures. Each functional's last run had a search for lower electronic states, and a free spin unless a note says otherwise. A hybrid gives the oxide the widest gap of these, and is the least suited to the metal. The learned potential PET-MAD relaxed 11 starts at this site. r²SCAN relaxed 1 of the resulting forms. Before r²SCAN's lowest form was chosen, another learned potential relaxed 64 distortions of the best so far, and r²SCAN relaxed 2 of the new forms that it gave. The lattice is the clean stack's. Every formation energy includes r²SCAN's step to a 4×4×1 mesh, which is +0.10 eV. The oxide's band edges are its bulk's in the same functional, lined up by the potential at its inner atoms. A glass's lie in the tails of its bands. The cell is neutral, so any charge on the defect comes from the electrodes, whose Fermi level sets it. Every value is for this cell's 8.6 × 10¹³ defects per cm², with no correction to a lone defect. Inside the oxide that density favours smaller charges, lowers a positive defect's levels and raises a negative one's. No value has vibrations or temperature.", "known_errors": "Against 10 measured barriers for electrons, in stacks with stoichiometric interfaces, HSE06 was 1.34 eV off on average (42% of their size), mostly too low. That failed our check, as it did no better between like cases than predicting no change. Against 8 measured barriers for electrons, in stacks with oxidised interfaces, HSE06 was 0.80 eV off on average (25% of their size), mostly too low. That failed our check, as it did no better between like cases than predicting no change. A defect's shift of the barrier had the measured sign in 9 of 9 cases in HSE06, as a median over sites, though 7 of those medians were under 0.1 eV. No formation energy or size of a shift was checked. Where this model's barriers differ from a real gate's, a defect inside the oxide can take another charge there, and its energy differs by about its charge times that. In r²SCAN, doubling the cell's area (at one k-point) lowered the formation energies of charged defects inside the oxide by 0.07 to 0.21 eV in HfO₂ (four cases, averaging 3.5% of their mean size) and by 0.4 to 0.5 eV in SiO₂ (three, 23%). It moved two in amorphous Al₂O₃ by −0.1 and +0.7 eV, the second of which had rebuilt the small cell's glass, and two at an interface by up to 0.06 eV. A harder search, from other random starts, agreed within 0.02 eV in 22 of 23 sampled cases, and lowered one O vacancy in a glass by 1.4 eV (23%). Both used only PET-MAD. Further starts from another learned potential lowered 5 of 50 cases by over 0.1 eV, by a median of 0.4 eV (19%) and up to 4.8, and the method says whether this case had those. No search annealed, so a lower form can still be missed, above all in a glass.", "conventions": "A formation energy exchanges atoms with O₂ molecules and N₂ molecules. Edges and peaks count from the Fermi level, and the near atoms' places from the defect, with z rising through the oxide from interface 1 to 2. The barrier runs from the Fermi level to the oxide's conduction edge. The bands' shift fades towards a far electrode because the two are shorted. The barrier's shift follows that of the bands back to the nearer interface, and a positive one raises the electrode's effective work function.", "the_site_in_the_clean_stack_in_r²SCAN": [{"atom": "N114", "bonds_angstrom": ["Ti 2.09", "Ti 2.11", "Ti 2.11", "Ti 2.14", "Ti 2.19", "Hf 2.82"], "bader_charge": -1.7}], "formation_energy_eV": {"HSE06": -2.29, "LAK": -2.47, "r²SCAN": -2.39, "PBEsol": -2.29}, "shift_of_that_barrier_eV": {"HSE06": -0.09, "LAK": -0.09, "r²SCAN": -0.09, "PBEsol": -0.08}, "agreement_of_the_functionals": {"formation_energy": "the same sign in all, with a spread of 0.18 eV, or 8% of its mean size", "shift_of_the_barrier": "the same sign in all, with a spread of 0.01 eV, or 11% of its mean size"}, "relaxed_structure": {"r²SCAN": {"bonds_angstrom": {"O302": {"Ti96": 2.07, "Ti125": 2.2, "Ti119": 2.2, "Ti118": 2.25, "Ti126": 2.26}}, "largest_move_of_a_host_atom_angstrom": {"within 5 Å": 0.09, "beyond": 0.03}, "near_atoms_angstrom": {"O302": [0.0, 0.0, 0.0], "Ti96": [-0.03, 0.0, -2.07], "Ti125": [0.42, -2.13, 0.34], "Ti119": [-0.44, 2.16, 0.07], "Ti118": [2.18, 0.49, 0.24], "Ti126": [-2.19, -0.39, 0.42], "O295": [-0.46, 1.73, 1.87], "O188": [0.2, -1.89, 2.11], "N91": [0.39, -2.04, -1.95], "N84": [2.05, 0.45, -1.97], "O265": [-1.83, -0.52, 2.19], "N92": [-2.1, -0.38, -1.98], "N113": [2.45, -1.6, 0.06], "N85": [-0.44, 2.11, -2.0], "Hf262": [0.27, 0.04, 2.93], "N122": [-1.7, 0.05], "N108": [1.64, 2.52, 0.01]}}}, "other_minima_without_the_electronic_search": {"r²SCAN": [{"eV_higher": 0.35, "bonded_to": "four Ti and one Hf"}, {"eV_higher": 1.04, "bonded_to": "four Ti"}]}, "electrons": {"HSE06": {"bader_charges": {"O302": -1.42, "Ti96": 1.95, "Ti119": 2.1, "Ti118": 2.13, "Ti126": 2.14}, "their_changes_from_the_clean_stack": {"Ti96": 0.01, "Ti125": 0.02, "Ti119": 0.01, "Ti118": 0.01, "Ti126": 0.01}, "spin_on_the_near_atoms_muB": 0.0, "shift_of_the_oxide's_bands_eV_by_distance_from_that_interface": {"4 Å": -0.06, "7 Å": -0.06, "10 Å": -0.06, "13 Å": -0.05, "16 Å": -0.03}}, "LAK": {"bader_charges": {"O302": -1.41, "Ti96": 1.97, "Ti125": 2.14, "Ti119": 2.1, "Ti118": 2.13, "Ti126": 2.13}, "their_changes_from_the_clean_stack": {"Ti96": 0.0, "Ti125": 0.01, "Ti119": 0.0, "Ti118": 0.01, "Ti126": 0.01}, "spin_on_the_near_atoms_muB": 0.0, "shift_of_the_oxide's_bands_eV_by_distance_from_that_interface": {"4 Å": -0.06, "7 Å": -0.06, "10 Å": -0.06, "13 Å": -0.05, "16 Å": -0.03}}, "r²SCAN": {"bader_charges": {"O302": -1.39, "Ti96": 1.9, "Ti125": 2.08, "Ti119": 2.04, "Ti118": 2.07, "Ti126": 2.08}, "their_changes_from_the_clean_stack": {"Ti96": 0.01, "Ti125": 0.01, "Ti119": 0.01, "Ti118": 0.01, "Ti126": 0.01}, "spin_on_the_near_atoms_muB": 0.0, "shift_of_the_oxide's_bands_eV_by_distance_from_that_interface": {"4 Å": -0.06, "7 Å": -0.06, "10 Å": -0.06, "13 Å": -0.05, "16 Å": -0.03}}, "PBEsol": {"bader_charges": {"O302": -1.33, "Ti125": 1.97, "Ti119": 1.93, "Ti118": 1.96, "Ti126": 1.97}, "their_changes_from_the_clean_stack": {"Ti96": 0.01, "Ti125": 0.02, "Ti119": 0.01, "Ti118": 0.01, "Ti126": 0.01}, "spin_on_the_near_atoms_muB": 0.0, "shift_of_the_oxide's_bands_eV_by_distance_from_that_interface": {"4 Å": -0.06, "7 Å": -0.06, "10 Å": -0.05, "13 Å": -0.05, "16 Å": -0.03}}}, "run_times": ["search of the defect's forms with the learned potential PET-MAD (301 atoms): 124 s on 16 vCPUs (Intel Xeon).", "relaxation with r²SCAN, 4 runs (301 atoms): 154 to 670 s each on 16 vCPUs (AMD EPYC, Intel Xeon).", "single point with r²SCAN, 4 runs (301 atoms): 286 to 863 s each on 32 vCPUs (AMD EPYC).", "relaxations with a learned potential, and not DFT (301 atoms): 14 s on one shared H100.", "single point with HSE06, 2 runs (301 atoms): 253 to 254 s each on one H200.", "single point with LAK, 2 runs (301 atoms): 704 to 842 s each on 32 vCPUs (AMD EPYC).", "single point with PBEsol, 2 runs (301 atoms): 631 to 663 s each on 32 vCPUs (AMD EPYC)."]}